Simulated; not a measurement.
{"property": "binding of a point defect to a dislocation", "host": "GaSb", "host_structure": "zinc-blende", "dislocation": "30° Shockley partial", "burgers_vector": "1/6⟨112⟩, 2.50 Å long", "line": "⟨110⟩", "glide_plane": "{111}", "core": "Sb core", "form": "glide set, with its core atoms paired along the line", "defect": "In in place of Ga", "series": ["Substitutes for Ga, and its vacancy, at the 30° Shockley partial (Sb core) in GaSb, by defect", "In in place of Ga at the dislocations of GaSb, by dislocation"], "definition": "The defect's energy in the perfect crystal less that at its best place found at the core, each over the same cell without it, so that a positive value means attraction. The defect is defined by the atoms added and removed, and may take any shape. The main value has the Fermi level at the middle of each method's own gap, and on each side the charge that HSE06 makes stable there, among those found. The cores' own bands keep their filling.", "cell": "A periodic cell of 576 atoms, 17.3 Å long along the line, has two straight dislocations of opposite sign, joined by a ribbon of intrinsic stacking fault. Each lies 21 Å from the nearest other, and the cell was strained to cancel its mean stress, except along the line. The two cores are chemically unlike, and can carry opposite charges, which shifts each one's electrostatic potential. One dislocation takes the defect.", "method": "Plane-wave PAW DFT in our DFT code, at 0 K, with no vibrations or spin–orbit coupling. Every run has a cutoff of 330 eV (the middle of its fade, and below the program's default for many elements), with our DFT code's larger frozen core for Sb, and Gaussian smearing of 0.01 eV. r²SCAN relaxed the structures, at its own lattice. The values in HSE06 and a dielectric-dependent r²SCAN hybrid (6.4% exact exchange, which is 1/ε∞ in r²SCAN) are single points on those. Each supercell's energy follows our DFT code's search for lower electronic states, magnetic ones included. The reference is a perfect supercell of 576 atoms with the same length along the line. Forces are under 0.02 eV/Å, at the k-point (¼, ¼, ¼). Charged cells have Kumagai and Oba's correction, with r²SCAN's static permittivity (a mean of 16.8), and the two cells are aligned by the potential at the atoms farthest from the cores. A charge counts only where our own test finds its carriers bound to the defect, and not spread through the cell or along a core. A carrier that only a hybrid's own relaxation would trap is missed.", "search": "At the core the learned potential PET-MAD made 68 relaxations, from unlike sites and from random leaps. At each charge of the main search another learned potential relaxed 48 starts. DFT relaxed 18 structures: the lowest of those and some sites picked for their strain or bonding, and at other charges its own lowest and some with a bond opened. The perfect crystal was searched likewise, with 4 in DFT.", "known_errors": "This kind of calculation missed its small check against measurements. In Si, r²SCAN binds neutral O 44% and neutral B 90% more strongly than measured, and neutral Au 53% more weakly, though measurements average over sites. A weaker check of sites, mostly against images of nitride alloys, passed with 9 of 10: in eight cases in GaN, AlN and diamond (four from one experiment) r²SCAN puts the solute on the observed side of the core, as its size alone would, and in GaN it picks the dislocation that gathers more Al, but not the one that gathers more Mg. Binding energies in other hosts, and the charge levels, are unchecked. In 15 repeats, a cell with 1.8 times the atoms changed r²SCAN's binding by 0.025 eV (3%) on average, and by up to 0.08 eV (20%) for a charged dopant in GaAs. In 5, a longer line changed it by 0.016 eV (1%) on average. In 29 random cases, two searches from different seeds, one twice as wide and neither with exchanges of atoms, gave main values within 0.05 eV in 25. For a vacancy and an interstitial in SiC they differed by 0.6 and 0.7 eV (19 and 66%). In 6 cases the energy at some charge differed by over 0.1 eV, so the other charges and the levels are less sure. On 67 bindings in 14 semiconductors, r²SCAN in VASP differed by 0.024 eV (2%) on average, and at most by 0.18 eV (43%), for Cu in InP. That leaves out five in which VASP ended in another spin state, and those in which it gave no value. In 58 tests of r²SCAN, PBEsol and RPBE on small cells, these settings gave forces within 0.5% of those at 600 eV with the default cores.", "doubts": ["Some of these results are doubtful; see the notes after them."], "charge": {"at_the_core": 0, "in_the_perfect_crystal": 0}, "binding_energy_eV": {"r²SCAN": 0.18, "HSE06": 0.18, "dielectric-dependent r²SCAN hybrid": 0.19}, "agreement": "All find attraction. They span 0.01 eV, or 5% of their mean size.", "by_charge": {"+2": {"r²SCAN at the core": "leaves holes in a band", "r²SCAN in the perfect crystal": "leaves holes in a band"}, "0": {"r²SCAN at the core": "4 Sb at 2.78–2.87 Å, 0.0 μB", "r²SCAN in the perfect crystal": "4 Sb at 2.79 Å, 0.0 μB", "binding_eV": {"r²SCAN": 0.18, "HSE06": 0.18}}, "−2": {"r²SCAN at the core": "4 Sb at 2.78–2.88 Å, 0.0 μB, but not stable while the clean core is neutral, so the core itself may hold these carriers", "r²SCAN in the perfect crystal": "leaves electrons in a band"}}, "charge_levels": {"about": "Transitions between the charges that count, in eV above the perfect crystal's valence edge, so with no shallow, hydrogen-like ones. HSE06 has only the charges that r²SCAN makes stable, or nearly so, in or near its gap, at the core or in the crystal. The core's are given only within the window in which the clean core stays neutral, as judged by the clean array's bands and by opening a bond to trap two carriers.", "r²SCAN": {"crystal's_gap": 0.42, "in_the_perfect_crystal": "none found", "window": [0.09, 0.36], "at_the_core": "none found", "binding_eV_with_the_Fermi_level_at_the_window's_ends": [0.18, 0.18]}, "HSE06": {"crystal's_gap": 0.78, "in_the_perfect_crystal": "none found", "window": [0.1, 0.65], "at_the_core": "none found", "binding_eV_with_the_Fermi_level_at_the_window's_ends": [0.18, 0.2]}}, "by_place": {"about": "r²SCAN's binding at each unlike place that it relaxed, with the charge 0 there and in the perfect crystal. It leaves out 1 where the defect didn't hold that charge or the other dislocation changed, which may be lower.", "columns": ["x from the core's middle (Å)", "y", "the clean site's volume (% over the crystal's)", "nearest atoms", "binding (eV)"], "rows": [[0.5, 3.4, 5.6, "4 Sb at 2.78–2.87 Å", 0.18], [0.5, 3.4, 4.0, "4 Sb at 2.78–2.88 Å", 0.18], [-2.4, 0.0, 7.0, "4 Sb at 2.82–2.84 Å", 0.15], [2.1, -0.1, 7.4, "4 Sb at 2.81–2.84 Å", 0.14], [-8.9, -10.7, 0.1, "4 Sb at 2.79 Å", 0.0, "between the dislocations"], [2.3, 0.0, -0.8, "4 Sb at 2.78–2.80 Å", -0.03], [1.1, -7.4, -2.6, "4 Sb at 2.76–2.78 Å", -0.12]]}, "structures_in_r²SCAN": {"about": "Of the main states. Atoms are given in Å from the guest, with z along the line, and at the core y normal to {111}. The crystal's nearest neighbours are 2.66 Å apart. A Löwdin charge depends on its basis, and suits only a comparison of the two places.", "clean_core": {"period_ang": 8.67, "in_8.67_ang_of_line": {"rings_of_3_4_5_or_7_atoms": {"5": 3}, "atoms_without_their_four_usual_neighbours": {"Sb bonded to 3 Ga and 1 Sb": 2}}, "shortest_and_longest_bonds_ang": {"Ga–Sb": [2.61, 2.76], "Sb–Sb": [2.93, 2.93]}, "least_and_greatest_bond_angle_deg": [92, 123]}, "at_the_core": {"ang_from_the_core's_middle": 3.4, "side": "away from the extra half-plane (stretched)", "clean_site's_Voronoi_volume_percent_over_the_crystal's": 5.6, "clean_site's_neighbours": {"Sb": 4}, "electron's_potential_energy_at_the_clean_site_over_the_far_atoms'_eV": -0.2, "nearest_atoms": "4 Sb at 2.78–2.87 Å", "ang_off_its_site": 0.04, "host_atoms_that_moved_over_0.3_bonds": 0, "Lowdin_charge_e": 0.0, "moment_added_to_the_cell_muB": 0.0, "atoms": ["In 0.00 0.00 0.00", "Sb 1.43 -0.86 -2.22", "Sb 0.01 2.83 -0.07", "Sb -2.69 -0.84 -0.45", "Sb 1.41 -0.89 2.34", "Ga 1.76 -3.46 -1.71", "Ga -3.89 0.11 1.74", "Ga -0.01 0.03 4.35", "Ga -0.01 0.03 -4.38", "Ga 3.91 0.11 -2.02", "Ga -1.27 3.67 2.08", "Ga 2.55 3.67 0.05", "Ga -1.28 3.67 -2.28", "Ga 3.90 0.09 2.36", "Ga -2.92 -3.45 -0.97", "Ga -3.91 0.13 -2.61", "Sb -2.59 -0.78 3.92", "Ga 1.61 -3.49 2.84"]}, "in_the_perfect_crystal": {"nearest_atoms": "4 Sb at 2.79 Å", "ang_off_its_site": 0.0, "host_atoms_that_moved_over_0.3_bonds": 0, "Lowdin_charge_e": -0.02, "moment_added_to_the_cell_muB": 0.0, "relaxation_volume_from_the_cell's_pressure_ang3": 11.9, "atoms": ["In 0.00 0.00 0.00", "Sb 1.32 -0.93 -2.27", "Sb 1.32 -0.93 2.28", "Sb 0.00 2.79 0.00", "Sb -2.63 -0.93 0.00", "Ga 0.00 0.00 4.37", "Ga 0.00 0.00 -4.37", "Ga -1.26 3.58 2.19", "Ga 2.53 3.58 0.00", "Ga 3.79 0.00 2.19", "Ga -3.79 0.00 2.19", "Ga 3.79 0.00 -2.19", "Ga -3.79 0.00 -2.19", "Ga -2.53 -3.57 0.00", "Ga -1.26 3.58 -2.19", "Ga 1.27 -3.58 2.19", "Ga 1.27 -3.58 -2.19"]}}, "notes_on_the_results": {"doubts": ["Our DFT code warned of gap_may_close in HSE06 and the dielectric-dependent r²SCAN hybrid."]}, "run_times": ["r²SCAN relaxation of the host alone in the dipole's cell, with a search for lower electronic states, in our DFT code (576 atoms): 65 s on one H100.", "a search of a defect's sites and shapes, with the learned potential PET-MAD, 2 runs (576 atoms): 263 to 400 s each on 16 vCPUs (AMD EPYC).", "r²SCAN relaxation of the defect in the dipole's cell, with a search for lower electronic states, in our DFT code, 18 runs (576 atoms): 59 to 78 s each on one H100.", "relaxations with a learned potential, and not DFT, 6 runs (576 atoms): 2 to 7 s each on one shared H100.", "r²SCAN relaxation of the host after the guest has left, in the dipole's cell, with a search for lower electronic states, in our DFT code, 2 runs (576 atoms): 63 to 65 s each on one H100.", "HSE06 single point of the defect in the dipole's cell, with a search for lower electronic states, in our DFT code, 2 runs (576 atoms): 129 to 150 s each on one H100.", "HSE06 single point of the host alone in the dipole's cell, with a search for lower electronic states, in our DFT code (576 atoms): 136 s on one H100.", "r²SCAN relaxation of carriers that the clean core traps, in the dipole's cell, with a search for lower electronic states, in our DFT code, 2 runs (576 atoms): 65 to 72 s each on one H100.", "HSE06 single point of carriers that the clean core traps, in the dipole's cell, with a search for lower electronic states, in our DFT code (576 atoms): 144 s on one H100.", "dielectric-dependent r²SCAN hybrid single point of the defect in the dipole's cell, with a search for lower electronic states, in our DFT code (576 atoms): 163 s on one H100.", "dielectric-dependent r²SCAN hybrid single point of the host alone in the dipole's cell, with a search for lower electronic states, in our DFT code (576 atoms): 178 s on one H100.", "r²SCAN relaxation of the host alone in the perfect supercell, with a search for lower electronic states, in our DFT code (576 atoms): 57 s on one H100.", "r²SCAN relaxation of the defect in the perfect supercell, with a search for lower electronic states, in our DFT code, 4 runs (576 atoms): 58 to 81 s each on one H100.", "HSE06 single point of the defect in the perfect supercell, with a search for lower electronic states, in our DFT code (576 atoms): 143 s on one H100.", "HSE06 single point of the host alone in the perfect supercell, with a search for lower electronic states, in our DFT code (576 atoms): 136 s on one H100.", "dielectric-dependent r²SCAN hybrid single point of the defect in the perfect supercell, with a search for lower electronic states, in our DFT code (576 atoms): 164 s on one H100.", "dielectric-dependent r²SCAN hybrid single point of the host alone in the perfect supercell, with a search for lower electronic states, in our DFT code (576 atoms): 161 s on one H100."]}